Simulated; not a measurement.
{"formula": "CsSnI4", "space_group": "Cmcm", "property": "Mössbauer parameters", "of": {"nucleus": "119Sn"}, "method": {"name": "r²SCAN+rVV10", "program": "dft", "known_error": "In our tests its isomer shifts missed 27 measured ones by 0.12 mm/s on average, and its splittings were typically a quarter off, and too large for tin(II)."}, "notes": ["The parameters are for atoms at rest. Velocities are for the γ ray of 23.87 keV. The splitting has the sign of eQVzz, for the excited level's tabulated quadrupole moment Q of −132 mb (Stone, IAEA, INDC(NDS)-0833, 2021).", "The isomer shift is against CaSnO₃ or SnO₂, from the density at the nucleus by a straight line that is fitted to the measured shifts of 27 sites. How well it ranks similar crystals hasn't been tested.", "Spin–orbit coupling is left out, which can move the gradients at and beside Sn and I. In our tests it moved some heavy elements' by next to nothing, and Bi's in Bi₂Se₃ by over half."], "caution": "The crystal's structure or ground state is in some doubt; see the notes after the results.", "values": {"sites": {"Sn": {"isomer_shift_mm_per_s": 2.57, "quadrupole_splitting_mm_per_s": -0.96, "Vzz_1e21_V_per_m2": 11.5, "asymmetry": 0.07, "Vzz_axis": "along a (towards a neighbouring I)"}}}, "structure": {"cell": {"a": 6.058, "b": 21.911, "c": 8.22}, "sites": [["Cs", "4c", 0, 0.3971, 0.25], ["Sn", "4c", 0, 0.1038, 0.25], ["I", "4a", 0, 0, 0], ["I", "4c", 0, 0.5885, 0.25], ["I", "8f", 0, 0.1885, -0.0078]], "relaxed_in": "r²SCAN+rVV10", "starting_structure": "a calculated one from the Alexandria database"}, "ground_state": {"method": "r²SCAN+rVV10", "program": "dft", "energy_above_hull_meV_per_atom": 67, "magnetic_order": "none"}, "notes_on_the_results": {"notes": ["By Löwdin's projections, Sn's valence shell holds 1.60 s and 1.99 p electrons, of which the p orbital along the axis of Vzz holds 0.62 electrons, and the two across it 0.69 each on average. These counts move charge from anions to cations, so they compare only between sites with like neighbours, and to about 0.03 electron. In our tests an imbalance of under 0.2 electron followed the gradient poorly. In a few test crystals an s electron was worth about +3.6 mm/s of shift, and a p electron −0.4.", "The remaining notes are on the crystal's structure and ground state.", "In our runs, under 1% of the halogen-rich crystals that began from a measured structure were metals without moments. So the real crystal may distort, split its valences or take moments, and have a gap, though HSE06 seldom opened one in such a metal's own structure."]}, "run_times": {"this_property": ["r²SCAN+rVV10 single point with electric field gradients, 2 runs (12 atoms): 21 s (162 k-points) and 30 s (360 k-points) on 16 vCPUs (Intel Xeon).", "r²SCAN+rVV10 single point (12 atoms, 162 k-points): 15 s on 16 vCPUs (AMD EPYC).", "Together these used 18 vCPU-minutes."]}}